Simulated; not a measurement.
{"reaction": "InCl2(OMe) → InCl2 + OMe", "what": "Loss of OMe from dichloro(methoxo)indium as a radical, in the gas", "ligands": {"OMe": "methoxo"}, "about": "Each species is calculated as one uncharged molecule in vacuum, in its lowest form found, whatever its form in a real solid, liquid or vapour. Molecules are chosen to fill series, and some have never been made.", "series": ["Loss of OMe from MCl2(OMe) as a radical, in the gas", "Loss of X from InCl2X as a radical, in the gas", "Loss of OMe from In(OMe)Z2 as a radical, in the gas"], "method": {"program": "The DFT code, in Gaussian basis sets, with all electrons and scalar relativity (X2C).", "structures": "Shapes, conformers and spins were searched with the learned potential OrbMol-v2. The lowest few of each spin were then relaxed in PBE0-D3(BJ), which also gave the harmonic vibrations. That used x2c-TZVPPall on C and H, and the energies' basis on other atoms.", "energies": "Single points on those structures, each with a search for lower electronic states, in x2c-TZVPPall (quadruple zeta from K on) with added diffuse functions, and with no counterpoise correction. Open shells are unrestricted, and so is a singlet where that lowers it. Each species has the spin that is lowest in ωB97M-V, which is the main method. ωB97M(2) is a double hybrid.", "CCSD(T)": "On restricted Hartree–Fock orbitals, in x2c-TZVPPall, plus MP2's change on going to x2c-QZVPPall with added diffuse functions. Hf to Hg instead have cc-pwCVTZ-PP and cc-pwCVQZ-PP, with core potentials. The valence is correlated, with any shells just under it, and the rest is frozen. It isn't extrapolated to a complete basis.", "thermal_terms": "An ideal gas at 1 bar, of rigid rotors with PBE0-D3(BJ)'s unscaled harmonic vibrations. The entropy of modes under about 100 cm⁻¹ is damped by Grimme's formula. Only one conformer counts, so entropies and free energies of floppy molecules are rough. All the methods share these terms, and the spin–orbit shift.", "charges_and_bond_orders": "Intrinsic charges and spin populations come from the DFT code's own form of intrinsic atomic orbitals, and bond orders are Wiberg–Mayer indices in similar orbitals.", "spin_orbit_coupling": "Its shift is that of self-consistent two-component PBE0, in a triple-zeta basis with spin–orbit core potentials on heavy atoms. A light degenerate radical has its first-order lowering instead, and a free F, Cl or Br atom has its hydride's shift plus that lowering (an atom's from the DFT code's built-in PBE atom)."}, "check_against_measurements": "This reaction counts as unchecked, as the check had too few cases like it. On 36 measured main-group bond enthalpies (nearly all to H, halogens or alkyls, and none of them to Ga or In), ωB97M-V is off by a mean of 10 kJ/mol (3.1%), and passes the marks that were set beforehand.", "check_of_the_search": "Of 139 random reactions that were searched again, with 2.5 times the effort and other random starts, 0 of 263 species and 2 of 32 saddles came out over 4 kJ/mol lower. The largest fall in a barrier was 41 kJ/mol (13%). The reaction enthalpies moved by a mean of 0.1 kJ/mol (0.04%). That leaves out 1 whose repeat hadn't ended.", "products_less_reactants": {"enthalpy_at_298_K_kJ_per_mol": {"ωB97M-V": 276.7, "PBE0-D3(BJ)": 257.7, "r²SCAN-D4": 255.7, "ωB97M(2)": 286.7, "CCSD(T)": 287.3}, "agreement": "The 5 values agree on its sign. They span 32 kJ/mol, or 11% of ωB97M-V's.", "its_parts_kJ_per_mol": {"ωB97M-V electronic energy": 290.3, "spin–orbit shift": -0.7, "PBE0-D3(BJ) zero-point energy": -13.8, "heating to 298 K": 1.0}, "PBE0-D3(BJ)_entropy_at_298_K_J_per_mol_K": 156, "ωB97M-V_Gibbs_energy_at_1_bar_kJ_per_mol": {"298 K": 230, "500 K": 196, "700 K": 162}, "D3(BJ)_dispersion's_part_of_PBE0's_value_kJ_per_mol": 6.1}, "the_broken_bond_in_PBE0-D3(BJ)": {"ligand": "OMe", "distances_Å": {"In–O": 1.957}, "bond_order": 0.8, "relaxed_force_constant_N_per_m": 317, "ligand's_intrinsic_charge_e": -0.44, "ligand's_Bader_charge_e": -0.58, "electronic_energy_to_part_the_unrelaxed_fragments_kJ_per_mol": 280, "their_relaxation_afterwards_kJ_per_mol": {"the rest": -3, "the ligand": -6}}, "ceilings_on_the_rate": {"method": "A rough ceiling, as no path was searched: the equilibrium constant, times the rate at which the two products would rejoin if every collision of hard spheres 5 Å across did so, and at most kT/h. A barrier to rejoining, a change of spin or the need to line up makes the real rate lower, perhaps by powers of ten. It's the forward rate alone, in the high-pressure limit, so a small molecule at a reactor's pressure can be far slower, and a surface far faster. The rates aren't checked against measurements, and an error of 10 kJ/mol changes one 8-fold at 300 °C. The methods share their entropies, whose error can be tenfold too, and isn't in the spread.", "200 °C": {"log10_of_the_rate_per_s": {"ωB97M-V": -12.3, "PBE0-D3(BJ)": -10.2, "r²SCAN-D4": -10.0, "ωB97M(2)": -13.4, "CCSD(T)": -13.5}, "spread_across_methods_in_powers_of_ten": 3.5, "in_ωB97M-V": {"set_by": "the products' parting", "ΔH_kJ_per_mol": 275, "log10_of_the_prefactor_of_exp(−ΔH/RT)_per_s": 18.1}}, "300 °C": {"log10_of_the_rate_per_s": {"ωB97M-V": -6.9, "PBE0-D3(BJ)": -5.2, "r²SCAN-D4": -5.0, "ωB97M(2)": -7.8, "CCSD(T)": -7.9}, "spread_across_methods_in_powers_of_ten": 2.9, "in_ωB97M-V": {"set_by": "the products' parting", "ΔH_kJ_per_mol": 274, "log10_of_the_prefactor_of_exp(−ΔH/RT)_per_s": 18.1}}, "400 °C": {"log10_of_the_rate_per_s": {"ωB97M-V": -3.2, "PBE0-D3(BJ)": -1.7, "r²SCAN-D4": -1.5, "ωB97M(2)": -3.9, "CCSD(T)": -4.0}, "spread_across_methods_in_powers_of_ten": 2.5, "in_ωB97M-V": {"set_by": "the products' parting", "ΔH_kJ_per_mol": 273, "log10_of_the_prefactor_of_exp(−ΔH/RT)_per_s": 18.1}}}, "species": [{"species": "InCl2(OMe)", "name": "dichloro(methoxo)indium", "formula": "CH3Cl2InO", "spin": "singlet", "starts_relaxed": {"by the learned potential": 24, "by DFT, until clearly higher": 3}, "in_PBE0-D3(BJ)": {"bonds_to_the_centre": [{"ligand": "Cl", "count": 1, "distances_Å": {"In–Cl": 2.31}, "bond_order": 0.9, "relaxed_force_constant_N_per_m": 215, "ligand's_intrinsic_charge_e": -0.37}, {"ligand": "Cl", "count": 1, "distances_Å": {"In–Cl": 2.292}, "bond_order": 0.94, "relaxed_force_constant_N_per_m": 232, "ligand's_intrinsic_charge_e": -0.34}, {"ligand": "OMe", "count": 1, "distances_Å": {"In–O": 1.957}, "bond_order": 0.8, "relaxed_force_constant_N_per_m": 317, "ligand's_intrinsic_charge_e": -0.44}], "angles_degrees": {"Cl–In–Cl": [121], "Cl–In–O": [118, 121]}, "centre's_charge_e": {"intrinsic": 1.15, "Bader": 1.7}, "dipole_moment_D": 1.38, "highest_filled_level_eV": -8.24, "orbital_gap_eV": 5.68, "zero_point_energy_kJ_per_mol": 113.8, "entropy_at_298_K_J_per_mol_K": 389, "strongest_harmonic_infrared_bands_[cm⁻¹,km/mol]": [[392, 74], [562, 59], [1099, 198], [3007, 76], [3071, 31]], "atoms_Å": "In 0.000 0.000 0.000; Cl -0.884 -1.982 0.790; Cl -1.306 1.549 -1.072; C 2.746 -0.621 0.898; O 1.903 0.343 0.302; H 3.429 -0.107 1.580; H 3.342 -1.132 0.135; H 2.207 -1.383 1.471"}}, {"species": "InCl2", "name": "indium dichloride", "formula": "Cl2In", "spin": "doublet", "⟨S²⟩_in_ωB97M-V": 0.755, "starts_relaxed": {"by the learned potential": 8, "by DFT, until clearly higher": 3}, "in_PBE0-D3(BJ)": {"bonds_to_the_centre": [{"ligand": "Cl", "count": 2, "distances_Å": {"In–Cl": 2.352}, "bond_order": 0.95, "relaxed_force_constant_N_per_m": 178, "ligand's_intrinsic_charge_e": -0.36}], "angles_degrees": {"Cl–In–Cl": [119]}, "centre's_charge_e": {"intrinsic": 0.72, "Bader": 1.12}, "centre's_intrinsic_spin_population": 0.67, "dipole_moment_D": 2.57, "highest_filled_level_eV": -7.11, "orbital_gap_eV": 2.65, "zero_point_energy_kJ_per_mol": 4.5, "entropy_at_298_K_J_per_mol_K": 312, "strongest_harmonic_infrared_bands_[cm⁻¹,km/mol]": [[320, 19], [349, 82]], "atoms_Å": "In 0.000 0.000 0.000; Cl -2.211 -0.617 0.513; Cl 1.285 -1.389 -1.397"}}, {"species": "OMe", "name": "methoxyl radical", "formula": "CH3O", "smiles": "C[O]", "spin": "doublet", "⟨S²⟩_in_ωB97M-V": 0.754}], "run_times": ["search over shapes, conformers and spins, with the learned potential OrbMol-v2, 3 runs (3 to 8 atoms): 12 to 30 s each on 4 vCPUs (AMD EPYC).", "PBE0-D3(BJ) relaxations and vibrations, in the DFT code, 3 runs (3 to 8 atoms): 26 to 623 s each on 4 vCPUs (AMD EPYC).", "single points in four functionals, with PBE0's charges and bond orders, in the DFT code, 3 runs (3 to 8 atoms): 17 to 98 s each on 4 vCPUs (AMD EPYC).", "PBE0 single points without and with spin–orbit coupling, in the DFT code, 3 runs (3 to 8 atoms): 7 to 23 s each on 4 vCPUs (AMD EPYC).", "CCSD(T) in a triple-zeta basis, and MP2 in a quadruple-zeta one, in the DFT code (8 atoms): 34 s on 16 vCPUs (AMD EPYC).", "CCSD(T) in a triple-zeta basis, and MP2 in a quadruple-zeta one, in the DFT code (3 atoms): 14 s on 8 vCPUs (AMD EPYC).", "CCSD(T) in a triple-zeta basis, and MP2 in a quadruple-zeta one, in the DFT code (5 atoms): 16 s on 4 vCPUs (AMD EPYC).", "PBE0-D3(BJ) single points of the two unrelaxed fragments, in the DFT code (3 atoms): 14 s on 4 vCPUs (AMD EPYC)."]}